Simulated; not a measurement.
{"formula": "LaPd2Ga2", "space_group": "P4/nmm", "property": "Raman spectrum", "method": {"name": "harmonic modes at Γ, from force constants by perturbation theory in r²SCAN", "program": "The DFT code, with our own scripts for the modes and their symmetries", "known_error": "In our tests on 8 metals, half of 23 measured Raman lines were met within 2.1%, but three were 13 to 15% off."}, "notes": ["The lines' areas aren't calculated.", "The k-points can move a metal's low modes far: in our tests a denser mesh raised one by half in one metal, and made a large imaginary one real in another."], "caution": "Some of these results are doubtful; see the notes after them.", "values": {"lines_allowed_by_symmetry": 10, "strongest_line_cm-1": null, "strongest_line_percent_of_area": null, "strongest_line_efficiency_1e-9_per_cm_per_sr": null, "total_efficiency_1e-9_per_cm_per_sr": null, "lines": [{"frequency_cm-1": 48, "symmetry": "Eg", "kinetic_energy_and_motion": "Pd 63%, Ga 32%"}, {"frequency_cm-1": 58, "symmetry": "Eg", "kinetic_energy_and_motion": "Pd 45%, Ga 31%, La 24%"}, {"frequency_cm-1": 83, "symmetry": "Eg", "kinetic_energy_and_motion": "La 68%, Pd 28%"}, {"frequency_cm-1": 94, "symmetry": "B1g", "kinetic_energy_and_motion": "Pd 99%"}, {"frequency_cm-1": 95, "symmetry": "A1g", "kinetic_energy_and_motion": "La 93%"}, {"frequency_cm-1": 119, "symmetry": "A1g", "kinetic_energy_and_motion": "Pd 70%, Ga 23%"}, {"frequency_cm-1": 139, "symmetry": "B1g", "kinetic_energy_and_motion": "Ga 99%"}, {"frequency_cm-1": 195, "symmetry": "Eg", "kinetic_energy_and_motion": "Ga 66%, Pd 33%"}, {"frequency_cm-1": 200, "symmetry": "Eg", "kinetic_energy_and_motion": "Ga 67%, Pd 31%"}, {"frequency_cm-1": 206, "symmetry": "A1g", "kinetic_energy_and_motion": "Ga 74%, Pd 26%"}], "optical_modes_by_where_symmetry_allows_them": {"Raman": "3A1g + 2B1g + 5Eg", "infrared": "4A2u + 4Eu"}}, "structure": {"origin_choice": 2, "cell": {"a": 4.426, "c": 10.01}, "sites": [["La", "2c", 0.25, 0.25, 0.2508], ["Pd", "2a", 0.75, 0.25, 0], ["Pd", "2c", 0.25, 0.25, 0.6284], ["Ga", "2b", 0.75, 0.25, 0.5], ["Ga", "2c", 0.25, 0.25, 0.8779]], "relaxed_in": "r²SCAN", "starting_structure": "a calculated one from the Materials Project"}, "ground_state": {"method": "r²SCAN", "program": "dft", "energy_above_hull_meV_per_atom": 0, "magnetic_order": "none"}, "notes_on_the_results": {"notes": ["In r²SCAN the crystal has no gap, so any laser would be in resonance.", "A separate calculation of its harmonic spectrum, by frozen waves, found no imaginary mode at its own wavevectors.", "The remaining notes are on the crystal's structure and ground state.", "Learned potentials relaxed some other structures of this formula and put them higher, and DFT didn't calculate them, so one may still be lower."]}, "run_times": {"this_property": ["r²SCAN DFPT Γ-point phonons with their ground state (10 atoms, 432 k-points): 8.1 min on 16 vCPUs (AMD EPYC)."]}}